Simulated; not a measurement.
{"property": "how strain changes a hop's barrier", "host": "rock-salt MgO", "formula": "MgO", "defect": "Sn on a site of Mg paired with a vacancy of Mg", "symbol": "Sn_Mg–v_Mg", "method": "Plane-wave PAW DFT, in a supercell of 160 sites with one k-point away from Γ, Gaussian smearing of 0.01 eV and no symmetry, at 0 K and without vibrations, dispersion or spin–orbit coupling. The starts are the lowest form and the highest saddle of the lowest path for long-range travel that a search with elastic bands had found in r²SCAN, without strain and with an older build. That path keeps the vacancy within 4.3 Å of the guest. r²SCAN relaxed the atoms to 0.005 eV/Å without strain, and to 0.01 at each strain of the series. The saddle, to twice those forces, came from a minimum-mode search that tested its curvature and order once but not its ends, and was mostly followed by relaxations across that mode and our own Newton steps along it. HSE06 and PBEsol each moved the atoms again, without strain. Each method has its own lattice and elastic constants, and its cutoff's middle is 570 eV in r²SCAN, 510 eV in HSE06 and 510 eV in PBEsol. Each relaxed cell was searched for lower electronic states. A strained one starts from the unstrained structure and magnetic order, so another form may come lower under strain. Dipoles come from the stress less the perfect supercell's, averaged over the defect's own symmetry.", "known_error": "This kind missed its check against measurements. The main methods missed five measured migration volumes, all small, by 93% of their mean size on average. Only one was in a host with a gap, germanium, where r²SCAN has the right sign but over twice the size. No saddle's anisotropy was checked. A migration volume can depend on the supercell's size, mostly in oxides and Ge. In r²SCAN a larger supercell changed 13 of 77 migration volumes by over 10% and 0.5 Å³, with a median of 19% among those. Ten of them were among the 32 in oxides, and two among the five in Ge.", "definitions": "Strain and stress are positive in tension. The conventional cell's a lies along x and its b in the plane of x and y, and tensors are listed as xx, yy, zz, yz, xz and xy. The elastic dipole is minus the formation energy's slope in the strain, with the atoms' chemical potentials fixed. The relaxation volume is that energy's slope in the pressure, where 1 Å³ is 6.24 meV/GPa. It's the crystal's change of volume at a fixed number of sites. An atom's listed neighbours are only its nearest, and may leave out bonds that are over about a tenth longer. So these volumes and the series leave out the new site that a vacancy's atom may take elsewhere, which its formation volume and enthalpy would include. The barrier is the saddle's energy over the lowest form's, which needn't lie beside it, and leaves out the defect's formation. The migration dipole is the saddle's less the mean over the lowest form's orientations, and a positive migration volume means that pressure raises the barrier. Under biaxial strain the crystal is a film on the named plane with a free face, and under uniaxial stress a bar along the named direction with free sides, both by linear elasticity. Slopes are for the printed orientation under each equivalent plane or direction. The series takes at each sign the one that lowers the energy most, as if the defect could turn, and does so for the form and the saddle separately, so it gives the easiest copy of this hop, which needn't be enough for long-range travel. The barrier's slopes hold only while a strain splits the lowest form's orientations by less than kT.", "notes": ["This charge needn't be the stable one at a given Fermi level."], "host_crystal": {"space_group": "Fm-3m", "a_b_c_Å": {"r²SCAN": [4.204, 4.204, 4.204], "HSE06": [4.202, 4.202, 4.202], "PBEsol": [4.215, 4.215, 4.215]}, "volume_per_atom_Å3": {"r²SCAN": 9.29, "HSE06": 9.27, "PBEsol": 9.36}, "bulk_modulus_GPa": {"r²SCAN": 167, "HSE06": 167, "PBEsol": 157}, "elastic_constants_in_r²SCAN_GPa": {"C11": 310, "C12": 95, "C44": 157}, "band_gap_eV": {"r²SCAN": 5.69, "HSE06": 6.55, "PBEsol": 4.62}, "gap_under_pressure_meV_per_GPa": {"r²SCAN": 61.2, "HSE06": 64.5, "PBEsol": 61.0}}, "lowest_form": {"charge": 0, "net_spin_μB": 0, "structure_in_r²SCAN": {"point_group_within_0.1_Å": "mm2", "in_words": "One Sn has 6 O at 2.02 to 2.12 Å, and lies on a site of Mg, which in the perfect crystal has 6 neighbours at a mean 2.10 Å. A site of Mg, which in the perfect crystal has 6 neighbours at a mean 2.10 Å, is empty, with 6 O at 2.23 to 2.24 Å from its middle.", "nearest_atoms_Å": ["Sn -1.02 -1.02 0.00", "O -1.22 0.99 0.00", "O 0.99 -1.22 0.00", "O -1.08 -1.08 -2.07", "O -1.08 -1.08 2.07", "O -3.13 -1.09 0.00", "O -1.09 -3.13 0.00", "O 1.00 1.00 2.24", "O 1.01 3.26 0.00", "O 1.00 1.01 -2.24", "O 3.26 1.01 0.00"]}, "Bader_charges_and_volumes_in_r²SCAN": "Sn +2.50 e and 9.5 Å³; the perfect host's Mg +1.74 e and 4.4 Å³; the perfect host's O -1.74 e and 14.1 Å³", "elastic_dipole_eV": {"r²SCAN": [5.9, 5.9, 7.8, 0.0, 0.0, -0.3], "HSE06": [5.9, 5.9, 7.8, 0.0, 0.0, -0.2], "PBEsol": [5.5, 5.5, 7.4, 0.0, 0.0, -0.2]}, "relaxation_volume_Å3": {"r²SCAN": 6.3, "HSE06": 6.3, "PBEsol": 6.3}}, "saddle": {"charge": 0, "net_spin_μB": 0, "structure_in_r²SCAN": {"point_group_within_0.1_Å": "mmm", "in_words": "One Sn lies between the sites, with 2 O at 1.88 Å. A site of Mg, which in the perfect crystal has 6 neighbours at a mean 2.10 Å, is empty, with 2 O at 1.93 Å and 4 O at 2.24 to 2.40 Å from its middle. A second has the same distances. The host's other largest moves are O by 0.39 Å and O by 0.39 Å.", "nearest_atoms_Å": ["Sn 0.00 0.00 0.00", "O -1.33 1.33 0.00", "O 1.33 -1.33 0.00", "O 0.94 0.94 -1.92", "O -0.94 -0.94 1.92", "O 0.94 0.94 1.92", "O -0.94 -0.94 -1.92", "O -3.29 -1.02 0.00", "O 3.29 1.02 0.00", "O -1.02 -3.30 0.00", "O 1.02 3.30 0.00"]}, "Bader_charges_and_volumes_in_r²SCAN": "Sn +2.39 e and 11.2 Å³", "elastic_dipole_eV": {"r²SCAN": [12.4, 12.4, 1.0, 0.0, 0.0, -11.6], "HSE06": [12.3, 12.3, 1.0, 0.0, 0.0, -11.5], "PBEsol": [11.6, 11.6, 1.1, 0.0, 0.0, -10.6]}, "relaxation_volume_Å3": {"r²SCAN": 8.2, "HSE06": 8.2, "PBEsol": 8.3}}, "hop": {"largest_moves_between_its_ends": "Sn by (2.0, 2.0, 0.0) Å", "barrier_eV": {"r²SCAN": 3.07, "HSE06": 3.1, "PBEsol": 2.86}, "migration_dipole_eV": {"r²SCAN": [5.9, 5.9, -5.5, 0.0, 0.0, -11.6], "HSE06": [5.8, 5.8, -5.5, 0.0, 0.0, -11.5], "PBEsol": [5.5, 5.5, -5.0, 0.0, 0.0, -10.6]}, "migration_volume_Å3": {"r²SCAN": 2.0, "HSE06": 1.9, "PBEsol": 2.0}, "slopes_of_the_barrier": {"meV_per_%_of_biaxial_strain": {"(0 0 1)": {"r²SCAN": -151, "HSE06": -151, "PBEsol": -141}, "(0 1 0), (1 0 0)": {"r²SCAN": 33, "HSE06": 34, "PBEsol": 30}}, "meV_per_%_of_strain_under_uniaxial_stress": {"[1 1 0]": {"r²SCAN": 50, "HSE06": 48, "PBEsol": 46}, "[1 -1 0]": {"r²SCAN": -194, "HSE06": -192, "PBEsol": -179}, "[1 0 -1], [0 1 1], [1 0 1], [0 1 -1]": {"r²SCAN": 16, "HSE06": 16, "PBEsol": 14}}}, "classical_rates_with_an_assumed_prefactor_of_1e13_per_s": {"at_400_°C": {"log10_of_hops_per_s": {"r²SCAN": -10.0, "HSE06": -10.2, "PBEsol": -8.4}, "factor_at_1_GPa_of_pressure": {"r²SCAN": 0.81, "HSE06": 0.81, "PBEsol": 0.8}, "range_of_the_methods_in_decades": 1.8}}}, "agreement_of_the_methods": "Each of the defect's volumes and slopes has 3 methods. Of the 8 that aren't close to zero, they agree on every sign, and their range is a median 7% of the largest size.", "series_in_r²SCAN": {"hydrostatic_pressure": {"volume_change_%": [-1.5, 0.0, 1.5], "pressure_GPa": [2.58, 0.0, -2.42], "lowest_form": {"change_in_formation_energy_meV": [98, 0, -98], "mean_distance_from_Sn_to_its_6_nearest_O_Å": [2.064, 2.07, 2.076], "mean_distance_from_an_empty_site_of_Mg_to_its_neighbours_Å": [2.221, 2.237, 2.253]}, "saddle": {"change_in_formation_energy_meV": [128, 0, -129], "mean_distance_from_Sn_to_its_2_nearest_O_Å": [1.875, 1.88, 1.886], "mean_distance_from_an_empty_site_of_Mg_to_its_neighbours_Å": [2.177, 2.189, 2.2]}, "barrier_eV": [3.098, 3.067, 3.036]}, "biaxial_strain_on_(0 0 1)_unless_another_is_named": {"strain_%": [-2.0, -1.0, 0.0, 1.0, 2.0], "stress_GPa": [-7.88, -3.7, 0.0, 3.26, 6.12], "volume_change_per_unit_strain": 1.39, "lowest_form": {"plane": ["(0 0 1)", "(0 0 1)", null, "(0 1 0)", "(0 1 0)"], "change_in_formation_energy_meV": [127, 67, 0, -104, -213], "mean_distance_from_Sn_to_its_6_nearest_O_Å": [2.058, 2.064, 2.07, 2.075, 2.081], "mean_distance_from_an_empty_site_of_Mg_to_its_neighbours_Å": [2.209, 2.223, 2.237, 2.252, 2.267]}, "saddle": {"plane": ["(0 1 0)", "(0 1 0)", null, "(0 0 1)", "(0 0 1)"], "change_in_formation_energy_meV": [63, 44, 0, -244, -492], "mean_distance_from_Sn_to_its_2_nearest_O_Å": [1.878, 1.879, 1.88, 1.893, 1.905], "mean_distance_from_an_empty_site_of_Mg_to_its_neighbours_Å": [2.17, 2.179, 2.189, 2.201, 2.214]}, "barrier_eV": [3.003, 3.044, 3.067, 2.928, 2.788]}, "uniaxial_stress_along_[1 1 0]_unless_another_is_named": {"strain_%": [-1.0, 0.0, 1.0], "stress_GPa": [-3.4, 0.0, 3.19], "volume_change_per_unit_strain": 0.66, "lowest_form": {"direction": ["[1 1 0]", null, "[1 0 -1]"], "change_in_formation_energy_meV": [26, 0, -50], "mean_distance_from_Sn_to_its_6_nearest_O_Å": [2.068, 2.07, 2.072], "mean_distance_from_an_empty_site_of_Mg_to_its_neighbours_Å": [2.23, 2.237, 2.244]}, "saddle": {"direction": ["[1 1 0]", null, "[1 -1 0]"], "change_in_formation_energy_meV": [-12, 0, -237], "mean_distance_from_Sn_to_its_2_nearest_O_Å": [1.877, 1.88, 1.889], "mean_distance_from_an_empty_site_of_Mg_to_its_neighbours_Å": [2.182, 2.189, 2.193]}, "barrier_eV": [3.029, 3.067, 2.881]}}, "run_times": ["r²SCAN relaxation and search for lower states of the perfect supercell, in the DFT code (160 atoms): 104 s on 8 vCPUs (AMD EPYC).", "r²SCAN relaxation and search for lower states, in the DFT code (159 atoms): 217 s on 8 vCPUs (Intel Xeon).", "r²SCAN relaxations and searches for lower states under strain of the perfect supercell, in the DFT code, 6 runs (160 atoms): 143 to 324 s each on 8 vCPUs (AMD EPYC).", "r²SCAN relaxations and searches for lower states under strain, in the DFT code (159 atoms): 2,705 s on 8 vCPUs (Intel Xeon).", "r²SCAN saddle search and search for lower states, in the DFT code (159 atoms): 1,716 s on 8 vCPUs (Intel Xeon).", "r²SCAN saddle searches and searches for lower states under strain, in the DFT code (159 atoms): 733 s on 8 vCPUs (AMD EPYC).", "HSE06 relaxation and search for lower states of the perfect supercell, in the DFT code (160 atoms): 27 s on one H100.", "HSE06 relaxation and search for lower states, in the DFT code (159 atoms): 1,075 s on 16 vCPUs (AMD EPYC 9755).", "HSE06 saddle search and search for lower states, in the DFT code (159 atoms): 548 s on 16 vCPUs (Intel Xeon).", "PBEsol relaxation and search for lower states of the perfect supercell, in the DFT code (160 atoms): 60 s on 8 vCPUs (AMD EPYC).", "PBEsol relaxation and search for lower states, in the DFT code (159 atoms): 103 s on 8 vCPUs (Intel Xeon).", "PBEsol saddle search and search for lower states, in the DFT code (159 atoms): 106 s on 8 vCPUs (Intel Xeon)."]}